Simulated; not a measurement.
{"formula": "Ti2Ni2Sn", "space_group": "P4/mbm", "property": "electric field gradients and quadrupole couplings", "method": {"name": "r²SCAN", "program": "our DFT code", "known_error": "In our tests on 74 crystals, 83 quadrupole couplings of various elements lay typically 10% from the measured ones, and within 25% four times in five, though small ones can be far off."}, "notes": ["The gradients are for atoms at rest. Vzz is the tensor's principal value of largest size. A coupling is the size of eQVzz/h, for the isotope's tabulated quadrupole moment Q (Stone, IAEA, INDC(NDS)-0833, 2021).", "Spin–orbit coupling is left out, which can move the gradients at and beside Sn. In our tests it moved some heavy elements' by next to nothing, and Bi's in Bi₂Se₃ by over half.", "The gradient at Ni is less sure than the known error says. In our repeats of gradients over 0.3 × 10²¹ V/m² that passed our other checks, our DFT code's and VASP's sizes differed by over a quarter at 17 of 48 sites of Ni and 12 of 44 of Ir, against 4% of all others."], "caution": "Some of these results are doubtful; see the notes after them.", "values": {"sites": {"Ti": {"Vzz_1e21_V_per_m2": 3.99, "asymmetry": 0.5, "Vzz_axis": "at right angles to c", "isotope": "49Ti", "quadrupole_coupling_size_MHz": 23.8, "highest_NQR_line_MHz": 4.97}, "Ni": {"Vzz_1e21_V_per_m2": -2.89, "asymmetry": 0.01, "isotope": "61Ni", "quadrupole_coupling_size_MHz": 11.3, "highest_NQR_line_MHz": 5.66}, "Sn": {"Vzz_1e21_V_per_m2": 11.7, "asymmetry": 0.0}}}, "structure": {"cell": {"a": 6.84, "c": 3.149}, "sites": [["Ti", "4g", 0.1654, 0.6654, 0], ["Ni", "4h", 0.374, 0.874, 0.5], ["Sn", "2b", 0, 0, 0.5]], "relaxed_in": "r²SCAN", "starting_structure": "a calculated one from the Alexandria database"}, "ground_state": {"method": "r²SCAN", "program": "our DFT code", "energy_above_hull_meV_per_atom": 43, "magnetic_order": "none"}, "notes_on_the_results": {"notes": ["At Ni and Sn, a coarser mesh of k-points may change the gradient by up to a quarter, or by 0.04 × 10²¹ V/m² where it is small.", "The remaining notes are on the crystal's structure and ground state.", "Another structure of this formula, one built by analogy in space group P4_2/mnm, lies 30 meV per atom below the crystal."]}, "run_times": {"this_property": ["Our DFT code, r²SCAN single point with electric field gradients (10 atoms, 2,592 k-points): 20 s on 16 vCPUs (AMD EPYC).", "Our DFT code, r²SCAN single point with electric field gradients (10 atoms, 1,274 k-points): 55 s on 4 vCPUs (Intel Xeon).", "Together these used 9.0 vCPU-minutes."]}}